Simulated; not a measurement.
{"formula": "Ca3Pd7B2", "space_group": "R-3m", "property": "electric field gradients and quadrupole couplings", "method": {"name": "r²SCAN", "program": "our DFT code", "known_error": "In our tests on 74 crystals, 83 quadrupole couplings of various elements lay typically 10% from the measured ones, and within 25% four times in five, though small ones can be far off."}, "notes": ["The gradients are for atoms at rest. Vzz is the tensor's principal value of largest size. A coupling is the size of eQVzz/h, for the isotope's tabulated quadrupole moment Q (Stone, IAEA, INDC(NDS)-0833, 2021). A site's number counts its element's sites in the structure's order."], "caution": "Some of these results are doubtful; see the notes after them.", "values": {"sites": {"Ca1": {"Vzz_1e21_V_per_m2": 3.43, "asymmetry": 0.0, "isotope": "43Ca", "quadrupole_coupling_size_MHz": 3.38, "highest_NQR_line_MHz": 0.724}, "Ca2": {"Vzz_1e21_V_per_m2": -0.59, "asymmetry": 0.0, "isotope": "43Ca", "quadrupole_coupling_size_MHz": 0.584, "highest_NQR_line_MHz": 0.125}, "Pd1": {"Vzz_1e21_V_per_m2": -12.7, "asymmetry": 0.0, "isotope": "105Pd", "quadrupole_coupling_size_MHz": 203, "highest_NQR_line_MHz": 61.0}, "Pd2": {"Vzz_1e21_V_per_m2": -10.3, "asymmetry": 0.42, "isotope": "105Pd", "quadrupole_coupling_size_MHz": 164, "highest_NQR_line_MHz": 47.8}, "B": {"Vzz_1e21_V_per_m2": -0.56, "asymmetry": 0.0, "Vzz_axis": "along c", "isotope": "11B", "quadrupole_coupling_size_MHz": 0.553, "highest_NQR_line_MHz": 0.277}}}, "structure": {"cell": {"a": 5.502, "c": 22.732}, "sites": [["Ca", "3a", 0, 0, 0], ["Ca", "6c", 0, 0, 0.1447], ["Pd", "3b", 0, 0, 0.5], ["Pd", "18h", 0.166, 0.834, 0.3977], ["B", "6c", 0, 0, 0.3321]], "relaxed_in": "r²SCAN", "starting_structure": "a calculated one, made by putting other elements into a structure from the Materials Project or the Crystallography Open Database and relaxing it with the learned potential PET-OMat"}, "ground_state": {"method": "r²SCAN", "program": "our DFT code", "energy_above_hull_meV_per_atom": 22, "magnetic_order": "none"}, "notes_on_the_results": {"notes": ["By Löwdin's projections, B's p orbital along the axis of Vzz holds 0.92 electrons, and the two across it 0.79 each on average. These counts move charge from anions to cations, so they compare only between sites with like neighbours, and to about 0.03 electron. In our tests an imbalance of under 0.2 electron followed the gradient poorly.", "The gradient at Pd1 and Pd2 is what is left of large parts that cancel. In our repeats of gradients over 0.3 × 10²¹ V/m² that passed our other checks, our DFT code's and VASP's sizes differed by over a quarter at 3 of 36 sites of Pd and 12 of 55 of Pt.", "At Ca1, Ca2, Pd1 and Pd2, a coarser mesh of k-points may change the gradient by up to a quarter, or by 0.04 × 10²¹ V/m² where it is small."]}, "run_times": {"this_property": ["Our DFT code, r²SCAN single point with electric field gradients (12 atoms, 1,323 k-points): 12 s on 16 vCPUs (AMD EPYC).", "Our DFT code, r²SCAN single point with electric field gradients (12 atoms, 500 k-points): 23 s on 4 vCPUs (AMD EPYC).", "Our DFT code, r²SCAN single point (12 atoms, 500 k-points): 31 s on 4 vCPUs (AMD EPYC).", "Together these used 6.8 vCPU-minutes."]}}